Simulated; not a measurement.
{"formula": "Na2SrCeTe4", "space_group": "P2/m", "property": "relaxed structure and formation energy", "method": {"name": "r²SCAN+rVV10", "program": "dft", "known_error": "On compounds with a large volume per atom in our tests, it missed measured formation enthalpies by 0.06 eV per atom and volumes by 1.7% on average. Its competing phases and elements may have used any of our builds. Put on one zero, their energies agreed within 0.13 meV per atom in nine of ten, but about one magnetic run in fifty ended in another state."}, "notes": ["A learned potential took the relaxation's first steps, and DFT finished it. No distortion of lower symmetry was looked for, except any that an order of spins or orbitals brings, so the crystal may be unstable against one.", "The values with spin–orbit coupling rest on a further run, with no atom moved. All the others leave it out.", "The hull is built from a list of measured and predicted phases of these elements, in the same method. Most of those were relaxed by a learned potential and then loosely by DFT, which in a few left the potential's cell as it was.", "A label such as Na1 counts that element's sites, in the structure's order.", "The formation energy is relative to bcc Na, fcc Sr (ferromagnetic in r²SCAN+rVV10, unlike the real metal; the moments lower that metal by about 8 meV per Sr atom), fcc Ce and trigonal Te.", "Our list of phases has no other structure of this formula, so none was compared.", "r²SCAN leaves the 4f electron of trivalent Ce at the Fermi level, which can make an insulator a metal. A partly filled 4f shell has several states in r²SCAN, and a calculation can end in one that is up to 0.1 eV per atom above the lowest.", "Without spin–orbit coupling, a narrow gap in r²SCAN+rVV10 of a compound of Sb, Te, Hg or Tl can be too wide as well as too narrow.", "With spin–orbit coupling a gap in r²SCAN+rVV10 is usually too narrow, so it needn't be nearer the real one than the gap without."], "caution": "Some of these results are doubtful; see the notes after them.", "structure": {"cell": {"a": 7.798, "b": 4.583, "c": 7.937, "beta": 109.47}, "sites": [["Na", "1a", 0, 0, 0], ["Na", "1f", 0, 0.5, 0.5], ["Sr", "1e", 0.5, 0.5, 0], ["Ce", "1g", 0.5, 0, 0.5], ["Te", "2m", 0.2557, 0, 0.7324], ["Te", "2n", 0.2608, 0.5, 0.2689]], "relaxed_in": "r²SCAN+rVV10", "before_relaxation": {"source": "a calculated one from the Alexandria database", "space_group": "P2/m", "cell": {"a": 7.915, "b": 4.623, "c": 8, "beta": 109.35}, "sites": [["Na", "1a", 0, 0, 0], ["Na", "1f", 0, 0.5, 0.5], ["Sr", "1e", 0.5, 0.5, 0], ["Ce", "1g", 0.5, 0, 0.5], ["Te", "2m", 0.2584, 0, 0.7326], ["Te", "2n", 0.2644, 0.5, 0.2712]]}}, "values": {"formation_energy_eV_per_atom": -1.459, "energy_above_hull_meV_per_atom": 49, "cohesive_energy_eV_per_atom": 3.78, "band_gap_eV": 0.58, "gap_is_direct": false, "least_direct_gap_eV": 0.59, "density_g_per_cm3": 4.87, "volume_Å3_per_atom": 33.43, "magnetic_order": "none", "formation_energy_with_spin_orbit_eV_per_atom": -1.46, "band_gap_with_spin_orbit_eV": 0.38, "least_direct_gap_with_spin_orbit_eV": 0.46, "dimensions_of_bonding": 3, "is_polar": false, "nearest_neighbours_Å": {"Ce–Te": 3.06, "Na–Te": 3.16, "Sr–Te": 3.27}, "neighbours": {"Na1": "6 Te (4 at 3.32 and 2 at 3.36 Å) [NaTe₆ octahedron]", "Na2": "6 Te (2 at 3.16 and 4 at 3.19 Å) [NaTe₆ octahedron, angles 86 to 94°]", "Sr": "6 Te at 3.27 Å [SrTe₆ octahedron, angles 85 to 95°]", "Ce": "6 Te (2 at 3.06 and 4 at 3.13 Å) [CeTe₆ octahedron, angles 86 to 94°]", "Te1": "1 Ce at 3.06 Å, 3 Na (2 at 3.19 and 1 at 3.36 Å) and 2 Sr at 3.27 Å", "Te2": "2 Ce at 3.13 Å, 3 Na (1 at 3.16 and 2 at 3.32 Å) and 1 Sr at 3.27 Å"}, "lowest_mixture_of_other_formulas": [{"formula": "NaCeTe2", "space_group": "Fd-3m", "share_of_atoms": 0.5, "formation_energy_eV_per_atom": -1.569, "structure_is_by_analogy": true}, {"formula": "SrTe", "space_group": "Fm-3m", "share_of_atoms": 0.25, "formation_energy_eV_per_atom": -2.04, "structure_is_from": "the Materials Project"}, {"formula": "Na2Te", "space_group": "Fm-3m", "share_of_atoms": 0.15, "formation_energy_eV_per_atom": -1.104, "structure_is_from": "the Materials Project"}, {"formula": "NaTe3", "space_group": "P-3c1", "share_of_atoms": 0.1, "formation_energy_eV_per_atom": -0.471, "structure_is_from": "the Materials Project"}], "energy_above_that_mixture_meV_per_atom": 49}, "notes_on_the_results": {"notes": ["With a gap as narrow as this crystal's, r²SCAN+rVV10 can put the wrong valley lowest, as it does in Ge.", "Through its 6 Te, Na1 shares edges with 6 Na, 4 Sr and 2 Ce, and corners with 6 Ce. Through its 6 Te, Na2 shares edges with 6 Na, 2 Sr and 4 Ce, and corners with 6 Sr. Through its 6 Te, Sr shares edges with 6 Na, 2 Sr and 4 Ce, and corners with 6 Na. Through its 6 Te, Ce shares edges with 6 Na, 4 Sr and 2 Ce, and corners with 6 Na.", "No moments survive from a start with parallel spins.", "The band gap is indirect, from a point near k = (0.17, 0.05, −0.28) to the zone-boundary point k = (0, 0.5, 0). The least direct gap lies at a point near k = (0.17, 0.05, −0.28). Here k is in the reciprocal axes of the conventional cell.", "Its Ce comes out tetravalent, with no moment, which is doubtful in a compound without N, O, F or Cl: in our tests Ce was trivalent in all 30 such compounds that had a gap and a measured structure, though most of their formulas ask for that. So the real crystal, if it exists, may have moments on Ce, and then a narrower gap or none, whatever the method's usual error."]}, "run_times": {"relaxation_and_ground_state": ["The learned potential PET-MAD, first guess at the structure, which DFT may not use (8 atoms): 11 s on 4 vCPUs (AMD EPYC).", "r²SCAN+rVV10 single point, 3 runs (8 atoms): from 15 s (32 k-points, spin-polarised) to 22 s (128 k-points) on 4 vCPUs (Intel Xeon), summing to 55 s.", "r²SCAN+rVV10 relaxation (8 atoms, 80 k-points, 4 steps): 10 s on 16 vCPUs (Intel Xeon).", "r²SCAN+rVV10 single point with band energies (8 atoms, 96 k-points, bands at 163 k-points): 11 s on 16 vCPUs (Intel Xeon).", "r²SCAN+rVV10 single point with band energies (8 atoms, 96 k-points, bands at 21 k-points): 29 s on 4 vCPUs (Intel Xeon).", "r²SCAN+rVV10+SOC single point with band energies, 2 runs (8 atoms, 48 k-points): 15 s (with a search for the band edges over many further k-points) and 20 s (bands at 14 k-points) on 16 vCPUs (Intel Xeon).", "Together these used 21 vCPU-minutes."]}}